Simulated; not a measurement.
{"formula": "Ba2NiPo3O12", "space_group": "R-3m", "property": "electric field gradients and quadrupole couplings", "method": {"name": "r²SCAN", "program": "our DFT code", "known_error": "In our tests on 74 crystals, none a known magnet or with a U, 83 quadrupole couplings lay typically 10% from the measured ones, but small ones can be far off, and in four salts with nearly degenerate d orbitals Fe's Mössbauer splittings were mostly 1.6 to 3 times too large."}, "notes": ["The gradients are for atoms at rest. Vzz is the tensor's principal value of largest size. A coupling is the size of eQVzz/h, for the isotope's tabulated quadrupole moment Q (Stone, IAEA, INDC(NDS)-0833, 2021). A site's number counts its element's sites in the structure's order.", "Spin–orbit coupling is left out, which can move the gradients at and beside Po. In our tests it moved some heavy elements' by next to nothing, and Bi's in Bi₂Se₃ by over half.", "The gradient at Ni is less sure than the known error says. In our repeats of gradients over 0.3 × 10²¹ V/m² that passed our other checks, our DFT code's and VASP's sizes differed by over a quarter at 17 of 48 sites of Ni and 12 of 44 of Ir, against 4% of all others.", "We haven't compared a gradient at Po with measurement, so the known error doesn't cover it.", "The remaining notes are on the crystal's structure and ground state.", "Nearly all the compounds of Po from which the hull is built are copies of like elements' compounds, so a missing competing phase is likelier than usual.", "Without a U, r²SCAN can turn an insulating oxide or halide with moments into a metal.", "r²SCAN can give a metal moments that are too large, or that the real one lacks, and can choose the wrong order."], "caution": "Some of these results are doubtful; see the notes after them.", "structure": {"cell": {"a": 7.592, "c": 17.338}, "sites": [["Ba", "6c", 0, 0, 0.3441], ["Ni", "3a", 0, 0, 0], ["Po", "9d", 0.5, 0, 0.5], ["O", "18h", 0.13, 0.87, 0.2068], ["O", "18h", 0.1263, 0.8737, 0.9451]], "relaxed_in": "r²SCAN", "starting_structure": "a guess, made by putting other elements into another crystal's structure, with its cell estimated from like compounds, by learned potentials and a fit to DFT's volumes"}, "values": {"sites": {"Ba": {"Vzz_1e21_V_per_m2": -1.21, "asymmetry": 0.73, "isotope": "137Ba", "quadrupole_coupling_size_MHz": 6.92, "highest_NQR_line_MHz": 3.75}, "Ni": {"Vzz_1e21_V_per_m2": -2.1, "asymmetry": 0.39, "isotope": "61Ni", "quadrupole_coupling_size_MHz": 8.23, "highest_NQR_line_MHz": 4.22}, "Po": {"Vzz_1e21_V_per_m2": -40.9, "asymmetry": 0.1}, "O1": {"Vzz_1e21_V_per_m2": 10.3, "asymmetry": 0.77, "Vzz_axis": "at right angles to c", "isotope": "17O", "quadrupole_coupling_size_MHz": 6.36, "highest_NQR_line_MHz": 1.75}, "O2": {"Vzz_1e21_V_per_m2": 15.8, "asymmetry": 0.46, "Vzz_axis": "towards a neighbouring Po", "isotope": "17O", "quadrupole_coupling_size_MHz": 9.76, "highest_NQR_line_MHz": 2.82}}}, "ground_state": {"method": "r²SCAN", "program": "our DFT code", "energy_above_hull_meV_per_atom": 163, "magnetic_order": "antiferromagnetic"}, "notes_on_the_results": {"notes": ["By Löwdin's projections, O1's p orbital along the axis of Vzz holds 1.47 electrons, and the two across it 1.77 each on average; O2's p orbital along the axis of Vzz holds 1.37 electrons, and the two across it 1.80 each on average. These counts move charge from anions to cations, so they compare only between sites with like neighbours, and to about 0.03 electron. In our tests such counts followed large changes of a gradient, but not always those of about 10%.", "At Ba, Ni and Po, a coarser mesh of k-points may change the gradient by up to a quarter, or by 0.04 × 10²¹ V/m² where it is small.", "The gradients are those of the magnetic state, whose order, uneven filling of the orbitals or slight distortion can give a site a gradient or an asymmetry that the structure's symmetry forbids. Where it makes a site's atoms differ, the largest is given. Vzz runs from +15.2 to +15.8 at O2 and from −40.9 to −36.4 at Po. An NQR line leaves out the hyperfine field of that order, which would split it.", "The remaining notes are on the crystal's structure and ground state.", "In its magnetic order, a distortion strains the crystal by up to 0.5% and shifts atoms by up to 0.02 Å, which is averaged out in the structure that is given."]}, "run_times": {"this_property": ["Our DFT code, r²SCAN single point with electric field gradients, 2 runs (36 atoms, spin-polarised): 2.5 min (96 k-points) and 5.8 min (192 k-points) on 16 vCPUs (Intel Xeon).", "Our DFT code, r²SCAN single point (36 atoms, 192 k-points, spin-polarised): 5.7 min on 16 vCPUs (Intel Xeon).", "Together these used 3.7 vCPU-hours."]}}